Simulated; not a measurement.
{"formula": "YOF", "space_group": "P2_1/c", "property": "point defect", "of": {"defect": "Hf on Y's site"}, "method": {"name": "r²SCAN supercell at one k-point, searched from several starting structures in PBEsol, relaxed in VASP, given its energies by single points in our DFT code, corrected for its size, and set against HSE06's band edges", "program": "VASP 6.6.1 for the supercells' structures, with our DFT code for their energies, our DFT code for the band edges and the permittivity, and pydefect 0.10.1 for the correction", "known_error": "Twenty donors' levels were 0.15 eV from measured ones on average, but the seven deeper than 0.1 eV were 0.4 off and the worst 1.4; formation energies were 0.5 eV off for Schottky and Frenkel pairs, nearly all in halides, and a like calculation of neutral oxygen vacancies was 0.8 eV off. All those tests but the oxygen vacancies' had VASP's energies for the supercells, and not our DFT code's. The cells weren't relaxed again in our DFT code, which would usually change the energies only slightly. A capture's relaxation and emission peak are more sensitive to that."}, "notes": ["Charges from +1 to −1 were calculated, in a supercell of 72 atoms whose images lie 10.2 Å apart. There, at one mean-value k-point, away from Γ, VASP relaxed eleven defect structures with PBEsol, and then, with r²SCAN, the best at each charge that the defect held. A relaxation stops, often at its first step in the second functional, once it is predicted to gain under 4 meV more in the first or 8 meV in the second, and that gain is counted. One that runs out of steps may have up to 50 meV left. The size correction (after Kumagai and Oba) uses a static permittivity of 7.5 to 11.3 by axis.", "Where Hf has a partly filled d or f shell, its levels are less sure, since r²SCAN misplaces such a shell.", "Spin–orbit coupling is left out, though it is strong in the 5d shell of Hf, so any level or spin that involves that shell is less sure.", "The remaining notes are on the crystal's structure and ground state.", "The gap in r²SCAN is typically 20 to 30% too narrow, by our tests."], "caution": "Some of these results are doubtful; see the notes after them.", "structure": {"cell": {"a": 5.607, "b": 5.502, "c": 5.596, "beta": 99.7}, "sites": [["Y", "4e", 0.1953, 0.0245, 0.2863], ["O", "4e", 0.036, 0.7478, 0.51], ["F", "4e", 0.4468, 0.1868, 0.6422]], "relaxed_in": "r²SCAN", "starting_structure": "a calculated one from the Alexandria database"}, "values": {"host_band_gap_eV": 6.66, "stable_charges": [1, 0, -1], "transition_levels": [{"charges": "+1/0", "above_valence_band_eV": 5.69, "below_conduction_band_eV": 0.97}, {"charges": "0/-1", "above_valence_band_eV": 5.96, "below_conduction_band_eV": 0.7}], "formation_energy_with_fermi_level_at_valence_band_top_eV": {"+1": -4.09, "0": 1.61, "-1": 7.56}, "formation_energy_with_fermi_level_in_mid_gap_eV": -0.76, "growth_for_these_energies": {"favours_the_defect": "most", "chemical_potentials_from_elements_at_0_K_eV": {"Hf": -0.06, "Y": -1.32}, "in_equilibrium_with": ["solid Hf₆O (structure by analogy)", "solid Y₃O₂F₅ (structure by analogy)", "solid Y₂Hf₄O₁₁ from our own calculations"]}, "unpaired_electrons": {"+1": 0, "0": 1, "-1": 0}, "capture_of_a_carrier": {"charge_before": 0, "captures": "hole", "zero_phonon_line_eV": 5.69, "relaxation_energy_eV": 1.5, "mean_phonon_energy_meV": 57, "huang_rhys_factor": null, "classical_barrier_to_nonradiative_capture_eV": null, "emission_peak_if_radiative_eV": 4.2, "emission_width_at_300_K_eV": 0.77}}, "ground_state": {"method": "r²SCAN", "program": "our DFT code", "energy_above_hull_meV_per_atom": 6, "magnetic_order": "none"}, "notes_on_the_results": {"notes": ["Aligned by the mean electrostatic potential, HSE06's valence-band top lies 0.74 eV below r²SCAN's, and its conduction-band bottom 0.32 eV above r²SCAN's, whose gap is 5.60 eV with the supercell's settings. Unless it is said below, a deep level stays put while those edges move, so its depth changes by that edge's shift.", "The formation energies and levels are from single points in our DFT code with r²SCAN, at the same k-point, on the structures that VASP relaxed: the perfect cell's and the defect's at charges of +1, 0 and −1. The elements' energies are our DFT code's too, as the chemical potentials are. The structures, the spins, the orbitals that decide which states count and the relaxation that follows a capture are VASP's. So are r²SCAN's own gap and band edges above, and the energy by which the perfect crystal traps a carrier, which therefore compares only roughly with the energies here.", "At a charge of +1, it has 4 O at 2.06 to 2.12 Å and 3 F at 2.16 to 2.30 Å, where Y had 4 O at 2.23 to 2.28 Å and 3 F at 2.30 to 2.41 Å. At a charge of 0, with one unpaired electron and 48% of the atoms' spin on one Hf, it has 4 O at 2.06 to 2.14 Å and 3 F at 2.29 to 2.42 Å, where Y had 4 O at 2.23 to 2.28 Å and 3 F at 2.30 to 2.41 Å. At a charge of −1, it has 4 O at 2.03 to 2.10 Å and 1 F at 2.49 Å, where Y had 4 O at 2.23 to 2.28 Å and 3 F at 2.30 to 2.41 Å (of which 2 F are now 2.65 to 2.88 Å away), and lies 0.4 Å off the site.", "At a charge of 0 the defect can capture a hole from the valence-band top, which frees 5.69 eV. The atoms then move, by 2.8 amu^½ Å in mass-weighted distance, and give 1.50 eV to phonons, so the emission peaks at 4.20 eV. Of that relaxation, 0.43 eV is the correction for the cell's size, mostly for the ions' polarisation beyond it. The motion and its forces are only those within the cell. By the forces that set off that motion, the phonons' mean energy is 57 meV. That makes the band 0.69 eV wide at half its height in the cold, and 0.77 eV at 300 K. The classical barrier to capture and the Huang–Rhys factor are too sensitive to the small forces that were left on the initial structure to be given. Any error in HSE06's gap passes into these energies. Stiff modes rule the phonons' mean energy, so a Huang–Rhys factor made from it would be a lower bound. This isn't the light of a transition within Hf's own d or f shells, which wasn't calculated. The hole is taken from its band's edge, though by this method it first traps itself in this crystal, by 0.79 eV, which would lower the zero-phonon line by as much. In our tests in GaN, this method's emission peaks were 0.15 to 0.9 eV too low.", "F₂ and O₂ are taken as no richer than at 1000 K and 1 bar, and all else is at 0 K. With the Fermi level less than 4.09 eV above the valence-band top its energy is below zero, so it would form until it had pushed the Fermi level back.", "By this method, the last electron at a charge of −1 is bound hardly more deeply, if at all, than one that traps itself in the perfect crystal, which gains 0.60 eV with its self-interaction avoided. So it may belong or pass to the host, and that charge may not be stable. Each charge's spin was chosen at a k-point that splits degenerate levels, and in PBEsol unless another came close there, so a higher one may be the true one. Only the nearest neighbours are listed, so longer bonds may be left out. HSE06 often makes so wide a gap too narrow, by a few tenths of an eV or, in the widest, by over 2 eV, so levels may lie further from one edge or both than is given, and one just inside the true gap may be missed. The edges' error also passes into the formation energies of charged states, and of those with a shallow or localised carrier.", "The remaining notes are on the crystal's structure and ground state.", "The crystal lies 6 meV per atom above another structure of this formula, a measured one (COD 2106385) in space group R-3m."]}, "run_times": {"this_property": ["Our DFT code, r²SCAN single point, 5 runs: from 8 s (12 atoms, 60 k-points) to 87 s (72 atoms, 1 k-point, spin-polarised) on 4 vCPUs, summing to 3.7 min.", "Our DFT code, HSE06 single point with band energies (12 atoms, 36 k-points, bands at 5 k-points): 42 s on 16 vCPUs (AMD EPYC).", "Our DFT code, r²SCAN single point with band energies (12 atoms, 126 k-points, bands at 4 k-points): 10 s on 4 vCPUs (AMD EPYC).", "Our DFT code, r²SCAN DFPT Γ-point phonons, permittivity and Born charges with their ground state (12 atoms, 60 k-points, further k-points of its own for the field's response): 19 s on 16 vCPUs (AMD EPYC).", "pydefect, finite-size charge corrections, 12 runs: 2 to 3 s each on 4 vCPUs, summing to 28 s.", "Its runs, timed or not, include those on the perfect crystal, and any on an element, but not those behind its hull of competing phases."]}}